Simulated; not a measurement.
{"formula": "CuAl0.25In0.75S2", "space_group": "I-42d", "property": "random alloy", "of": {"alloy": "CuAl1-xInxS2", "x": 0.75}, "method": {"name": "r²SCAN on a special quasirandom cell of 128 atoms, at 0 K and without the entropy of mixing; the gap is HSE06's without spin–orbit coupling, self-consistent on one k-point, plus what a dense mesh adds in the end members, and with degenerate band edges averaged", "program": "The DFT code, and icet 4.0 for the arrangement", "known_error": "In our tests on 14 alloys of tetrahedral semiconductors, the gap (with spin–orbit coupling, where that was calculated) was on average 0.2 eV narrower than the measured one (mostly at low temperature); outside the nitrides the bowing was on average 0.1 eV off, and usually too small; and six alloys' interaction parameters lay on average 0.03 eV from those fitted to phase diagrams, usually above."}, "notes": ["The gap with spin–orbit coupling is HSE06's, less the 0.02 eV that the coupling takes from the end members' gaps in r²SCAN, in proportion.", "The distances are means over each shared site's 4 nearest atoms.", "The formation energy is relative to fcc Cu, fcc Al, tetragonal In and orthorhombic S₈."], "structure": {"cell": {"a": 5.461, "c": 10.98}, "sites": [["Cu", "4a", 0, 0, 0], [{"Al": 0.25, "In": 0.75}, "4b", 0, 0, 0.5], ["S", "8d", 0.2306, 0.25, 0.125]], "relaxed_in": "r²SCAN", "starting_structure": "one between the relaxed CuAlS2 and CuInS2, both begun in the structure of CuAlS2, which is a measured one from the Crystallography Open Database"}, "values": {"band_gap_eV": 1.56, "band_gap_with_spin_orbit_eV": 1.54, "gap_type": "direct", "valence_top_at": "Γ", "conduction_bottom_at": "Γ", "bowing_at_this_x_eV": 0.69, "end_members_gaps_in_this_structure_eV": {"CuAlS2": 3.16, "CuInS2": 1.2}, "mixing_energy_meV_per_atom": 7.3, "interaction_parameter_eV_per_shared_site": 0.155, "formation_energy_eV_per_atom": -0.716, "density_g_per_cm3": 4.47, "volume_Å3_per_atom": 20.47, "volume_above_vegards_law_percent": 0.0, "mean_nearest_neighbour_distances_Å": {"Al–S": 2.29, "In–S": 2.48}}, "ground_state": {"method": "r²SCAN", "program": "dft", "energy_above_hull_meV_per_atom": 7}, "notes_on_the_results": {"notes": ["The structure is the supercell's average, in CuAlS2's symmetry, and the atoms lie up to 0.22 Å from its sites. A learned potential took the relaxation's first steps, and DFT finished it."]}, "run_times": {"this_property": ["r²SCAN single point, 3 runs (8 atoms): from 7 s (128 k-points) to 10 s (245 k-points) on 4 vCPUs (AMD EPYC), summing to 26 s.", "r²SCAN relaxation (8 atoms, 75 k-points, 4 steps): 9 s on 4 vCPUs (AMD EPYC).", "r²SCAN single point with band energies, 3 runs (8 atoms): from 6 s (75 k-points, bands at 11 k-points) to 11 s (75 k-points, bands at 61 k-points) on 4 vCPUs (AMD EPYC), summing to 24 s.", "The learned potential PET-MAD, first guess at the structure, which DFT may not use (8 atoms): 16 s on 4 vCPUs (AMD EPYC).", "r²SCAN single point, 8 runs (8 atoms): from 6 s (75 k-points, light settings) to 12 s (128 k-points) on 4 vCPUs (AMD EPYC), summing to 73 s.", "r²SCAN relaxation, 2 runs (8 atoms): 9 s (75 k-points, 5 steps) and 12 s (147 k-points, 4 steps) on 4 vCPUs (AMD EPYC).", "r²SCAN relaxation (128 atoms, 2×2×2 k-mesh, 4 steps): 2.7 min on 16 vCPUs (AMD EPYC).", "r²SCAN single point with band energies, 3 runs (8 atoms): from 7 s (16 k-points, bands at 2 k-points) to 22 s (147 k-points, bands at 90 k-points) on 4 vCPUs (AMD EPYC), summing to 37 s.", "r²SCAN single point with band energies (128 atoms, 1 k-point, bands at 1 k-point): 35 s on 16 vCPUs (AMD EPYC).", "The learned potential PET-MAD, relaxations of the shaken end members, with the choice of their supercell (128 atoms): 84 s on 4 vCPUs (AMD EPYC).", "HSE06 single point with band energies, 2 runs (8 atoms, bands at 2 k-points): 13 s (75 k-points) and 18 s (16 k-points) on 16 vCPUs (AMD EPYC).", "HSE06 single point with band energies, 2 runs (8 atoms, bands at 2 k-points): 20 s (16 k-points) and 22 s (5×5×5 k-mesh) on 16 vCPUs (AMD EPYC).", "icet and the learned potential PET-MAD, search for a special quasirandom structure, and its relaxation to start DFT from (128 atoms): 68 s on 4 vCPUs (AMD EPYC).", "r²SCAN+SOC single point with band energies (8 atoms, 16 k-points, bands at 2 k-points): 15 s on 4 vCPUs (AMD EPYC).", "r²SCAN+SOC single point with band energies (8 atoms, 16 k-points, bands at 2 k-points): 19 s on 4 vCPUs (AMD EPYC).", "HSE06 single point with unfolded bands (128 atoms, 1 k-point, bands at 1 k-point): 24 min on 32 vCPUs (AMD EPYC).", "Together these used 14 vCPU-hours.", "Its runs, timed or not, include those on its pure end members."]}}